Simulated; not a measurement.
{"formula": "Ni7AlP2", "space_group": "I4/mmm", "property": "optical response and colour of a metal", "method": {"name": "r²SCAN", "program": "dft", "known_error": "In our tests on 21 metals, its reflectance near 633 nm missed the measured one by 4 percentage points in the median, but by 19 to 28 in copper, TiN and AuAl₂, and in an earlier test by 38 in VN."}, "notes": ["The spectrum is that of independent particles, without local fields or spin–orbit coupling. The free electrons' damping isn't calculated, but taken as 0.1 eV. The transitions between bands are smeared by 0.1 eV, and their lifetimes, which would smooth peaks and dips, are left out.", "A reflectance is a flat surface's at normal incidence, and the colour is that of its mirror reflection in daylight. They and ε are means over polarisations. The film is free-standing and has that mean ε, and the sunlight is AM1.5G. The sphere is far smaller than the wavelength, and a value for a range is a mean over photon energy.", "The lowest plasmon is taken as the first energy at which ε₁ rises through zero with an ε₂ under 2, or under 5 if that zero is sharp. The strongest peak of energy loss can lie far higher. Over 8 eV ε₁ often grazes zero, so the plasmon can be many eV wide, and another zero could have counted. Its energy hasn't been tested against measurement."], "values": {"unscreened_plasma_energy_of_free_electrons_eV": 4.1, "least_unscreened_plasma_energy_over_polarisations_eV": 3.84, "polarisation_of_plasmon_and_onset": "none, as they are those of the mean ε", "lowest_plasmon_eV": 20.99, "interband_onset_eV": null, "reflectance_percent": {"450 nm": 54, "550 nm": 58, "633 nm": 61, "650 nm": 62}, "permittivity_at_633_nm": {"ε1": -7.3, "ε2": 19}, "interband_ε2": {"0.5 eV": 44, "0.75 eV": 37, "1 eV": 48, "1.25 eV": 43, "1.5 eV": 33, "2 eV": 19, "3 eV": 9.4, "5 eV": 5.8}, "plasmonic_quality_−ε1/ε2_at_633_nm": 0.38, "colour_CIELAB": {"L*": 81, "a*": 1, "b*": 5, "C*": 5}, "sunlight_absorbed_by_an_opaque_piece_percent": 38, "daylight_through_a_10_nm_film_percent": 26, "width_of_hyperbolic_range_eV": 0.0, "absorption_of_a_small_sphere_in_water_um2_per_um3": {"400 to 700 nm": 20, "700 to 1350 nm": 4.1}, "mean_interband_ε2_from_800_to_2500_nm": 41}, "structure": {"cell": {"a": 3.6, "c": 17.542}, "sites": [["Ni", "2a", 0, 0, 0], ["Ni", "4d", 0, 0.5, 0.25], ["Ni", "8g", 0, 0.5, 0.1004], ["Al", "2b", 0, 0, 0.5], ["P", "4e", 0, 0, 0.1719]], "relaxed_in": "r²SCAN", "starting_structure": "a calculated one from the Alexandria database"}, "ground_state": {"method": "r²SCAN", "program": "dft", "energy_above_hull_meV_per_atom": 9, "magnetic_order": "none"}, "notes_on_the_results": {"notes": ["The free electrons' plasma energy is 4.10 eV (4.2 across c and 3.8 along c). The mean ε₁ first rises through zero at 0.74 eV, but with an ε₂ of 41 that is too damped to count as a plasmon. The lowest zero that is sharp, or has little loss, is the plasmon at 20.99 eV.", "Up to 8 eV, the mean ε₂ of the transitions between bands has local peaks of 48 at 1.0 eV and 9.6 at 4.3 eV. It is already over 1 at 0.3 eV, the lowest energy that is looked at, so no onset is given. A clear window, in which it stays under 1 just above the plasmon, is looked for only where the plasmon lies under 5 eV.", "At 633 nm, depending on the polarisation, it reflects 58% across c and 68% along c, a contrast of 10 points.", "Between 0.5 and 5 eV, a small sphere of it in water absorbs with its most prominent peak at 4.99 eV, where its cross-section for each volume is 77 μm² per μm³ and ε is −1.8 + 4.9i for the polarisation that absorbs most. The sphere's plasmon needs ε₁ near −3.5 and a small ε₂.", "From 0.97 eV to 1.29 eV, ε₁ is negative for one polarisation and positive for another, and that is the widest of several such stretches. But to count as hyperbolic it has to be larger in size than ε₂ in both, and no such range is 0.05 eV wide. Within that stretch it comes nearest at 1.16 eV, where ε is −3.2 + 40i across c and 4.3 + 55i along c."]}, "run_times": {"this_property": ["r²SCAN single point with independent-particle optics (10 atoms, 576 k-points, 73 empty bands, k·p interpolation between the k-points): 19 min on 4 vCPUs (AMD EPYC)."]}}